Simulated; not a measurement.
{"formula": "CaSc2TiO6", "space_group": "R3", "property": "point defect", "of": {"defect": "Ti vacancy"}, "method": {"name": "r²SCAN supercell at one k-point, searched from several starting structures in PBEsol, corrected for its size, and set against HSE06's band edges", "program": "VASP 6.6.1, with our DFT code for the band edges and the permittivity, and pydefect 0.10.1 for the correction", "known_error": "This sort of defect wasn't checked systematically, but donors' levels deeper than 0.1 eV were 0.4 eV from measured ones on average, and anion vacancies' 0.6 eV, and localised holes were up to 0.8 eV too deep; formation energies were 0.5 eV off for Schottky and Frenkel pairs, nearly all in halides, and a like calculation of neutral oxygen vacancies was 0.8 eV off."}, "notes": ["Charges from +4 to −4 were calculated, in a supercell of 60 atoms whose images lie 9.5 Å apart. There, at one mean-value k-point, away from Γ, VASP relaxed 70 defect structures with PBEsol, and then, with r²SCAN, the best at each charge that the defect held. A relaxation stops, often at its first step in the second functional, once it is predicted to gain under 4 meV more in the first or 8 meV in the second, and that gain is counted. One that runs out of steps may have up to 50 meV left. The size correction (after Kumagai and Oba) uses a static permittivity of 21 to 22 by axis.", "At a charge of −2 or above, the vacancy's holes can bond the anions around it in many ways. So further starting structures brought those anions together, or moved one towards the empty site. The most promising new structures, if any, were also relaxed in r²SCAN, and count where it finds them clearly lower. A still lower one isn't ruled out.", "The remaining notes are on the crystal's structure and ground state.", "In a wide-gap oxide of Ti, V, Nb, Ta, Mo or W, the gap in r²SCAN is typically 0 to 15% below the measured edge of absorption, by our tests."], "caution": "Some of these results are doubtful; see the notes after them.", "values": {"host_band_gap_eV": 5.21, "stable_charges": null, "transition_levels": [{"charges": "+4/+3", "above_valence_band_eV": 0.56, "below_conduction_band_eV": 4.65}, {"charges": "+3/+2", "above_valence_band_eV": null, "below_conduction_band_eV": null}, {"charges": "+2/+1", "above_valence_band_eV": null, "below_conduction_band_eV": null}, {"charges": "+1/0", "above_valence_band_eV": 1.25, "below_conduction_band_eV": 3.95}, {"charges": "0/-3", "above_valence_band_eV": null, "below_conduction_band_eV": null}, {"charges": "-3/-4", "above_valence_band_eV": 2.2, "below_conduction_band_eV": 3.01, "kind": "hole localised at the defect"}], "formation_energy_with_fermi_level_at_valence_band_top_eV": {"+4": 2.98, "+3": 3.54, "+2": null, "+1": 5.49, "0": 6.75, "-1": 8.51, "-2": 9.97, "-3": 11.58, "-4": 13.77}, "formation_energy_with_fermi_level_in_mid_gap_eV": 3.36, "growth_for_these_energies": {"favours_the_defect": "most", "chemical_potentials_from_elements_at_0_K_eV": {"Ti": -8.48}, "in_equilibrium_with": ["the phases into which the crystal would decompose, in its place", "O₂ gas at 1000 K and 1 bar", "solid Sc₂O₃ from the Materials Project", "solid CaTiO₃ from the Materials Project", "solid CaSc₂O₄ from the Materials Project"]}, "opposite_growth": {"chemical_potentials_from_elements_at_0_K_eV": {"Ti": -0.54}, "in_equilibrium_with": ["the phases into which the crystal would decompose, in its place", "solid Sc₂O₃ from the Materials Project", "solid CaTiO₃ from the Materials Project", "solid CaSc₂O₄ from the Materials Project", "solid TiO from the Materials Project"], "adds_to_formation_energy_eV": 7.94}, "unpaired_electrons": {"+4": 0, "+3": 1, "+1": 1, "0": 0, "-3": 1, "-4": 0}, "capture_of_a_carrier": {"charge_before": -3, "captures": "electron", "zero_phonon_line_eV": 3.01, "relaxation_energy_eV": 1.05, "mean_phonon_energy_meV": 54, "huang_rhys_factor": 19.5, "classical_barrier_to_nonradiative_capture_eV": 0.92, "emission_peak_if_radiative_eV": 1.96, "emission_width_at_300_K_eV": 0.63}}, "structure": {"cell": {"a": 5.356, "c": 14.302}, "sites": [["Ca", "3a", 0, 0, 0], ["Sc", "3a", 0, 0, 0.2195], ["Sc", "3a", 0, 0, 0.7236], ["Ti", "3a", 0, 0, 0.5177], ["O", "9b", 0.0182, 0.3345, 0.1246], ["O", "9b", 0.0786, 0.7088, 0.2828]], "relaxed_in": "r²SCAN", "starting_structure": "a calculated one from the Alexandria database"}, "ground_state": {"method": "r²SCAN", "program": "our DFT code", "energy_above_hull_meV_per_atom": 74, "magnetic_order": "none"}, "notes_on_the_results": {"notes": ["Aligned by the mean electrostatic potential, HSE06's valence-band top lies 0.70 eV below r²SCAN's, and its conduction-band bottom 0.61 eV above r²SCAN's, whose gap is 3.90 eV with the supercell's settings. Unless it is said below, a deep level stays put while those edges move, so its depth changes by that edge's shift.", "The level (+2/+1) isn't given: a further electron may well be held like the one before it, but this method can't show how deeply. Whatever that state's energy, the charges +3 and +1 cross 0.98 eV above the valence-band top and 4.23 eV below the conduction-band bottom. The charge of +1 may not be stable at all, since the state at a charge of +2 may lie lower. The level (0/−3) isn't settled, since if the localised hole comes out too deep, it comes out too near the valence band. The crossing (0/−4) doesn't depend on that, and lies 1.76 eV above the valence-band top. At the level (−3/−4) the hole is localised on a single O (one with 1 Ca and 2 Sc neighbours). Its energy is taken from the orbital that it empties, in the distorted cell with that orbital filled, since r²SCAN would spread it out, and moves with the valence-band top from r²SCAN to HSE06.", "At a charge of −4, its 6 nearest O (at first 1.93 to 2.05 Å away) move about 0.35 Å outwards. At a charge of 0, one O atom nearby moves 1.7 Å towards the site, and then has 2 O at 1.47 to 1.52 Å. At a charge of +1, with one unpaired electron and 64% of the atoms' spin on one O, one O atom nearby moves 2.0 Å, into the empty site, and then has 2 O at 1.43 to 1.50 Å. At a charge of +3, with one unpaired electron and 86% of the atoms' spin on two O, one O atom nearby moves 1.5 Å, and then has 2 O at 1.45 Å, while one other O atom moves 1.0 Å, and 5 atoms have between them formed 3 O–O bonds of 1.35 to 1.45 Å. At a charge of +4, one O atom nearby moves 1.7 Å, and then has 2 O at 1.45 Å, while 2 other O atoms move 0.9 to 1.3 Å, and 6 atoms have between them formed 4 O–O bonds of 1.45 to 1.47 Å. At a charge of −3 the defect has the localised hole. 75% of its orbital is on one O. The O's 2 bonds to Sc, of 1.93 to 1.99 Å, lengthen by 0.16 Å, and its bond to Ca, of 2.16 Å, lengthens by 0.09 Å.", "These energies put the crystal 74 meV per atom above its competing phases of other formulas, so it is taken as level with them, which narrows the chemical potentials' range or fixes them.", "At a charge of −3 the defect can capture an electron from the conduction-band bottom, which frees 3.01 eV. The atoms then move, by 2.4 amu^½ Å in mass-weighted distance, and give 1.05 eV to phonons, so the emission peaks at 1.96 eV. Of that relaxation, 0.31 eV is the correction for the cell's size, mostly for the ions' polarisation beyond it. The motion and its forces are only those within the cell. By the forces that set off that motion, the phonons' mean energy is 54 meV, and so the Huang–Rhys factor is 19. That makes the band 0.56 eV wide at half its height in the cold, and 0.63 eV at 300 K. The two states' parabolas cross 0.92 eV up, which is the classical barrier to capture without light. Any error in HSE06's gap passes into these energies. Stiff modes rule the phonons' mean energy, so the Huang–Rhys factor is a lower bound. The electron is taken from its band's edge, though by this method it first traps itself in this crystal, by 0.83 eV, which would lower the zero-phonon line by as much. In our tests in GaN, this method's emission peaks were 0.15 to 0.9 eV too low.", "These further numbers aren't settled. A state at a charge of +2 isn't counted, since this method can't put a further, loosely held hole on the same footing as the trapped first one. If it is counted, then by r²SCAN's own states, at +4, +3, +2, +1, 0, −1, −2, −3 and −4, without the trapped one, the metastable (+3/+2) lies 1.50 eV above the valence-band top.", "There is only a bound on the energy at a charge of +2, so the levels on either side aren't settled. With the Fermi level at the conduction-band bottom, Sc on Ti's site and a distant vacancy of Sc together cost 2.5 eV less, so there this vacancy may turn into such a pair. By this method a hole also traps itself in the perfect crystal, by 0.67 eV, so no more than the rest of its depth binds it to the defect.", "These numbers aren't settled, and are only for information. The charges that came out stable are +4, +3, +1, 0, −3 and −4. With the Fermi level at the valence-band top, the formation energy came out at 8.50 eV or less at a charge of +2. A bound isn't a run's energy, but that of the next charge with a weakly bound carrier added. Counted from the valence-band top, the runs put the level (+3/+1) at 0.98 eV and the level (0/−3) at 1.61 eV.", "O₂ is taken as no richer than at 1000 K and 1 bar, and all else is at 0 K. With the Fermi level less than 1.76 eV below the conduction-band bottom its energy is below zero, so it would form until it had pushed the Fermi level back. No growth is in equilibrium with so unstable a crystal. Its own atoms' chemical potentials are on average 0.07 eV higher than those that are used, and one element's may be many times that, which would shift the formation energies, but not the levels.", "The size correction reaches 2.6 eV, so the energy at a charge of −4 is less sure. The level (+4/+3) lies inside r²SCAN's own valence band, and would leave the gap if it moved with that edge to HSE06's. By this method, the last hole at a charge of +4 is bound hardly more deeply, if at all, than one that traps itself in the perfect crystal, which gains 0.67 eV with its self-interaction avoided. So it may belong or pass to the host, and that charge may not be stable. Only the nearest neighbours are listed, so longer bonds may be left out. In such a compound of Ti, HSE06's gap may be too wide as well as too narrow, and the levels' depths err with it. The edges' error also passes into the formation energies of charged states, and of those with a shallow or localised carrier."]}, "run_times": {"this_property": ["Our DFT code, r²SCAN single point (10 atoms, 98 k-points): 8 s on 4 vCPUs (Intel Xeon).", "Our DFT code, HSE06 single point with band energies (10 atoms, 50 k-points, bands at 3 k-points): 33 s on 16 vCPUs (AMD EPYC).", "Our DFT code, r²SCAN single point with band energies (10 atoms, 196 k-points, bands at 4 k-points): 16 s on 4 vCPUs (AMD EPYC).", "Our DFT code, r²SCAN DFPT Γ-point phonons, permittivity and Born charges with their ground state (10 atoms, 98 k-points, further k-points of its own for the field's response): 20 s on 16 vCPUs (AMD EPYC).", "pydefect, finite-size charge corrections, 76 runs: 1 to 4 s each on 4 vCPUs, summing to 2.9 min.", "Its runs, timed or not, include those on the perfect crystal, and any on an element, but not those behind its hull of competing phases."]}}